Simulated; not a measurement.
{"formula": "Ca8Al2Bi", "space_group": "Immm", "property": "orbital make-up of the electronic states", "method": {"name": "r²SCAN, with Löwdin's projections of the states", "program": "our DFT code", "known_error": "In our tests on 61 crystals, our DFT code and VASP agreed within 0.05 eV on a centre and 1 point on a share nine times in ten, but another choice of orbitals often changes a share by 10 to 60% of itself, and typically moves a centre by 0.1 eV, or by 0.3 for an early metal's d and 0.7 for a metal's p."}, "notes": ["Our DFT code projects the states on free atoms' orbitals, made orthogonal by Löwdin's method, and our own script averages over energy, so counts and shares are approximate.", "A shell's centre is the mean energy of the middle 80% of its filled states, over all its element's atoms, and its marks are the means around their 10% and 90% points. Its count includes its share of the bonds, so a formally empty shell has one too.", "Energies are from the Fermi level, and states are counted down to −17 eV. A shell may have gaps between its marks, so its centre is a mean and needn't be a level. Weight in a distant band can pull a mark far out, and the centre too.", "Densities of states are of both spins, and are converged to about 5%, except beside narrow peaks and in dips. Those at the Fermi level are averaged over about 0.1 eV, so beside a steep edge they take in its tail.", "The rest of the states lies in shells that aren't named, such as most elements' outer s, or in no orbital, as between the atoms. Most metals' empty p shells aren't projected on, so their neighbours' counts and shares take in part of that weight.", "The empty d shell of Ca is projected on for the shares, and not for the counts.", "The d shell of Ca is wide enough to take in part of the neighbours' states, so its weight at the Fermi level can be too high.", "These states are calculated without spin–orbit coupling, which would split Bi 6p."], "caution": "The crystal's structure or ground state is in some doubt; see the notes after the results.", "structure": {"cell": {"a": 5.261, "b": 8.494, "c": 15.812}, "sites": [["Ca", "4g", 0, 0.3116, 0], ["Ca", "4i", 0, 0, 0.1545], ["Ca", "8l", 0, 0.2176, 0.3398], ["Al", "4j", 0.5, 0, 0.3112], ["Bi", "2b", 0, 0.5, 0.5]], "relaxed_in": "r²SCAN", "starting_structure": "a calculated one from the Alexandria database"}, "values": {"filled_shells": {"Al 3p": {"electrons_per_atom": 3.7, "centre_eV": -1.38, "lower_mark_eV": -2.5, "upper_mark_eV": -0.7}, "Bi 6s": {"electrons_per_atom": 1.9, "centre_eV": -11.37, "lower_mark_eV": -11.4, "upper_mark_eV": -10.2}, "Bi 6p": {"electrons_per_atom": 4.8, "centre_eV": -2.98, "lower_mark_eV": -3.7, "upper_mark_eV": -1.6}}, "states_at_the_fermi_level_per_eV_per_atom": 0.53, "mean_states_per_eV_per_atom_in_ranges_from_the_fermi_level": {"−1.5 to 0 eV": 0.58, "−0.3 to 0 eV": 0.49, "0 to 0.3 eV": 0.76, "0 to 1.5 eV": 1.08}, "shares_at_the_fermi_level_percent": {"Ca 3d": 64, "Al 3p": 7, "Bi 6p": 1, "the rest": 28}, "states_at_the_fermi_level_per_eV_per_atom_of_its_element": {"Ca 3d": 0.46, "Al 3p": 0.2, "Bi 6s": 0.022, "Bi 6p": 0.081}}, "ground_state": {"method": "r²SCAN", "program": "our DFT code", "energy_above_hull_meV_per_atom": 112, "magnetic_order": "ferromagnetic", "kind_of_order_is_decided_in_this_method": false}, "notes_on_the_results": {"notes": ["Within 1.5 eV of the Fermi level the density of states, per eV and atom and averaged over about 0.1 eV, is highest (1.43) at the upper end of that range. Within 1.5 eV of the Fermi level it is lowest (0.35) at −0.50 eV.", "The remaining notes are on the crystal's structure and ground state.", "The magnetic order is undecided, since the lowest states are too close to rank with confidence. DFT often gives a metal weak moments that the real one lacks, so this one's may not be real."]}, "run_times": {"this_property": ["Our DFT code, r²SCAN single point with density of states, 2 runs (11 atoms, 7×7×7 k-mesh, 13×13×13 k-mesh for the density of states, spin-polarised): 1.7 min each on 16 vCPUs (AMD EPYC).", "Of these, the runs added for the analysis of the shells (methods run: r²SCAN) used 27 vCPU-minutes.", "Of these, the runs added for the analysis of the Fermi level (methods run: r²SCAN) used 27 vCPU-minutes.", "A calculation may also rest on runs that weren't added for it."]}}